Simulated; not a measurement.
{"formula": "Cd2UO5", "space_group": "C2/c", "property": "band gap", "method": {"name": "HSE06, without phonons or spin–orbit coupling, but for the values that name the coupling", "program": "dft", "known_error": "In our three tests on gaps that end in an empty f level, HSE06 without spin–orbit coupling lay 0 to 1.1 eV above the measured optical gap."}, "notes": ["The change that spin–orbit coupling makes to the gap is from HSE06 made self-consistent with it.", "Coordinates of k are in the reciprocal axes of the conventional cell."], "values": {"band_gap_eV": 3.91, "gap_type": "direct", "valence_top_at": "zone-boundary point k = (0.5, 0.5, 0)", "conduction_bottom_at": "zone-boundary point k = (0.5, 0.5, 0)", "least_direct_gap_eV": 3.91, "band_gap_with_spin_orbit_eV": 3.62, "least_direct_gap_with_spin_orbit_eV": 3.62}, "structure": {"cell": {"a": 11.642, "b": 5.368, "c": 8.045, "beta": 111.25}, "sites": [["Cd", "8f", 0.1503, 0.4813, 0.2776], ["U", "4a", 0, 0, 0], ["O", "4e", 0, 0.1943, 0.25], ["O", "8f", 0.0906, 0.2954, 0.9681], ["O", "8f", 0.1656, 0.1723, 0.6377]], "relaxed_in": "r²SCAN", "starting_structure": "a calculated one from the Materials Project"}, "ground_state": {"method": "r²SCAN", "program": "dft", "energy_above_hull_meV_per_atom": 22, "band_gap_eV": 2.26, "band_gap_with_spin_orbit_eV": 1.98, "magnetic_order": "none"}, "run_times": {"this_property": ["HSE06 single point with band energies, 2 runs (16 atoms): 41 s (18 k-points, bands at 1 k-point) and 2.3 min (45 k-points, bands at 5 k-points) on 16 vCPUs (AMD EPYC).", "HSE06+SOC single point with band energies (16 atoms, 18 k-points, bands at 1 k-point): 4.5 min on 16 vCPUs (AMD EPYC).", "Together these used 2.0 vCPU-hours."]}}